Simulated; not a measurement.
{"formula": "K2Mn3V2O8(CO3)", "space_group": "P6_3/m", "property": "electric field gradients and quadrupole couplings", "method": {"name": "r²SCAN+U (U = 1.7 eV on Mn and 1 eV on V)", "program": "dft", "known_error": "In our tests on 74 crystals, none a known magnet or with a U, 83 quadrupole couplings lay typically 10% from the measured ones, but small ones can be far off, and in four salts with nearly degenerate d orbitals Fe's Mössbauer splittings were mostly 1.6 to 3 times too large."}, "notes": ["The gradients are for atoms at rest. Vzz is the tensor's principal value of largest size. A coupling is the size of eQVzz/h, for the isotope's tabulated quadrupole moment Q (Stone, IAEA, INDC(NDS)-0833, 2021). A site's number counts its element's sites in the structure's order.", "The gradients are those of the magnetic state, whose order, uneven filling of the orbitals or slight distortion can give a site a gradient or an asymmetry that the structure's symmetry forbids. Where it makes a site's atoms differ, the largest is given. An NQR line leaves out the hyperfine field of that order, which would split it.", "The remaining notes are on the crystal's structure and ground state.", "In our tests on oxides of divalent Mn or Ni, the gap in r²SCAN with a U was mostly too narrow, by up to 1.8 eV.", "r²SCAN+U can choose the wrong magnetic order, or give one to a crystal that really has none."], "caution": "Some of these results are doubtful; see the notes after them.", "structure": {"cell": {"a": 5.187, "c": 22.362}, "sites": [["K", "4f", "1/3", "2/3", 0.6583], ["Mn", "2a", 0, 0, 0.25], ["Mn", "4f", "1/3", "2/3", 0.004], ["V", "4e", 0, 0, 0.08], ["C", "2c", "1/3", "2/3", 0.25], ["O", "4e", 0, 0, 0.1556], ["O", "6h", 0.0667, 0.4427, 0.25], ["O", "12i", 0.0101, 0.6893, 0.5548]], "relaxed_in": "r²SCAN+U (U = 1.7 eV on Mn and 1 eV on V)", "starting_structure": "a measured one from the Crystallography Open Database"}, "values": {"sites": {"K": {"Vzz_1e21_V_per_m2": -1.86, "asymmetry": 0.0, "isotope": "39K", "quadrupole_coupling_size_MHz": 2.72, "highest_NQR_line_MHz": 1.36}, "Mn1": {"Vzz_1e21_V_per_m2": -2.7, "asymmetry": 0.0, "isotope": "55Mn", "quadrupole_coupling_size_MHz": 21.5, "highest_NQR_line_MHz": 6.46}, "Mn2": {"Vzz_1e21_V_per_m2": -0.27, "asymmetry": 0.0, "isotope": "55Mn", "quadrupole_coupling_size_MHz": 2.12, "highest_NQR_line_MHz": 0.637}, "V": {"Vzz_1e21_V_per_m2": -0.74, "asymmetry": 0.0, "Vzz_axis": "along c (towards a neighbouring O)", "isotope": "51V", "quadrupole_coupling_size_MHz": 0.933, "highest_NQR_line_MHz": 0.2}, "C": {"Vzz_1e21_V_per_m2": 2.92, "asymmetry": 0.0}, "O1": {"Vzz_1e21_V_per_m2": 2.99, "asymmetry": 0.0, "isotope": "17O", "quadrupole_coupling_size_MHz": 1.85, "highest_NQR_line_MHz": 0.556}, "O2": {"Vzz_1e21_V_per_m2": 12.1, "asymmetry": 0.67, "isotope": "17O", "quadrupole_coupling_size_MHz": 7.5, "highest_NQR_line_MHz": 2.09}, "O3": {"Vzz_1e21_V_per_m2": -3.21, "asymmetry": 0.96, "isotope": "17O", "quadrupole_coupling_size_MHz": 1.99, "highest_NQR_line_MHz": 0.53}}}, "ground_state": {"method": "r²SCAN+U", "program": "dft", "energy_above_hull_meV_per_atom": 0, "magnetic_order": "antiferromagnetic", "kind_of_order_is_decided_in_this_method": false}, "notes_on_the_results": {"notes": ["By Löwdin's projections, V's d orbitals hold 3.26 electrons, and dxy + dx²−y² − (dxz + dyz)/2 − dz² is −0.05, with z along the axis of Vzz. These counts move charge from anions to cations, so they compare only between sites with like neighbours, and to about 0.03 electron. A positive imbalance makes Vzz more positive, but uneven p orbitals, which aren't counted, often outweigh it.", "Where the asymmetry is near 1, Vzz's sign and axis say little.", "The remaining notes are on the crystal's structure and ground state.", "The magnetic order is undecided, since the lowest states are too close to rank with confidence.", "The gap depends on the order: in r²SCAN+U and on the same k-points, another state, with a net moment of 5.0 μB per formula unit, has a gap that is 0.06 eV narrower."]}, "run_times": {"this_property": ["r²SCAN+U single point with electric field gradients (38 atoms, 96 k-points, spin-polarised): 97 s on 16 vCPUs (AMD EPYC).", "r²SCAN+U single point (38 atoms, 96 k-points, spin-polarised): 1.7 min on 16 vCPUs (AMD EPYC).", "Together these used 53 vCPU-minutes."]}}